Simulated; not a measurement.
{"material": "ZrTiTe4", "space_group": "P2/m (10)", "method": "Plane-wave PAW DFT in our DFT code, on a perfect, fully ordered crystal, which may really be disordered, or stable only at another pressure or temperature. The main method, r²SCAN, relaxed it at 0 K within its space group, and searched its primitive cell for a lower electronic or magnetic state. Its Fermi surface is in r²SCAN, PBEsol, LAK (the meta-GGA of Lebeda, Aschebrock and Kümmel), HSE06 and r²SCAN with spin–orbit coupling, all from that structure and any moments, with no further search. Spin–orbit coupling is left out unless it's named. The interpolated bands were cut into sheets at a row of energies, for a thermal mean at 295 K, and Chambers's formula was summed over the electrons' semiclassical orbits on them, without magnetic breakdown. Except in any section on phonons, the scattering isn't calculated. Every state is assumed to have either the same mean free path λ or the same relaxation time, whose size then cancels from the weak-field Hall coefficient. In PBEsol the sheets are the program's coarser ones, since the run with the usual ones failed. The Hall tensors for assumed scattering in PBEsol, at 295 K, and any bands' parts of them, come instead from further runs, in which our own code summed the weak-field limit of Chambers's formula over the sheets' triangles, with no orbits. Those sheets were cut at the usual accuracy.", "definitions": "The Hall tensor R is that of E = (R B) × J, and is negative for electrons. Its mean is a third of its trace. The Hall density is 1/|eR|, from that mean, and counts the carriers only for a single round pocket. ρλ is the resistivity times an equal path, and its mean is that of the mean conductivity. The Hall mobility is the size of the mean R over the mean resistivity, so in an anisotropic metal it mixes directions. It's left out where the anisotropy is extreme, or puts it above the mobility for every choice of axes. The ballistic conductance is per area of the named plane. x lies along a, y in the plane of a and b, and z at right angles to both.", "tests": "Our tests, as shares of a Hall tensor's largest component (or of 0.5e-10 m³/C, if that is more), for assumed scattering: in the main method, finer meshes and sheets moved about 4,000 metals' tensors at 0 K by a median 0.3%, about one in 100 by over 10%, and the worst by 56%. Our own sum over the triangles stands in for the orbits where the usual sheets failed, where ρλ differs over tenfold between directions, or where the tensors at 0 and 295 K lie very far apart. In PBEsol, VASP with BoltzTraP2 repeated 131 cells of up to 8 atoms within a median 2.5% for equal paths and 5% for equal times, though a tenth were over about 20% off, and the worst 73%. The finer settings moved the mean transverse magnetoresistance at 100 T nm by a median 0.3% of itself and up to 20%, where it's over 0.001%. HSE06's k-mesh is twice as coarse as the others', and neither it nor the phonons' meshes were tested.", "lab_check": "Our Hall coefficients missed their lab check, which was fixed beforehand for equal paths. In 15 nonmagnetic compounds at room temperature, two of them silicides and none an aluminide, the main method's differed from the measured ones by a median 59%, with one sign wrong, and 5 of 14 elements' signs were wrong too. For equal times the compounds' differed by 57%, with no sign wrong. With the phonons' own scattering they differed by 39%, with no sign wrong, in the 14 that gave a value. Most of the measurements are of films or were read off figures, and three doubtful ones were left out. Other studies of three of our worst misses, which we looked for only afterwards, differ from those used by up to tenfold and lie nearer to ours, so these figures may overstate our errors up to twofold.", "doubts": ["Dispersion may matter to its structure, and was left out, so any weakly bound layers or chains may lie too far apart.", "Some of these results are doubtful; see the notes after them."], "with_the_phonons'_scattering": "Its phonons weren't calculated, so its stability is unchecked too.", "Hall_coefficient_at_295_K_for_assumed_scattering_1e-10_m3_C": {"r²SCAN": {"equal_mean_free_paths": {"xx": 6.05, "xz": 0.738, "yy": -61.8, "zx": 2.82, "zz": -52.1, "mean": -36.0}, "equal_relaxation_times": {"xx": 52.1, "xz": 0.197, "yy": -35.4, "zx": 2.48, "zz": -25.6, "mean": -2.97}}, "PBEsol": {"equal_mean_free_paths": {"xx": 1.05, "xz": -0.416, "yy": -7.61, "zx": -1.33, "zz": -4.78, "mean": -3.78}, "equal_relaxation_times": {"xx": 24.3, "xz": -0.132, "yy": -3.68, "zx": -0.743, "zz": -2.06, "mean": 6.17}}, "LAK": {"equal_mean_free_paths": {"xx": 6.76, "xz": 0.512, "yy": -63.1, "zx": 0.917, "zz": -56.3, "mean": -37.5}, "equal_relaxation_times": {"xx": 54.0, "xz": 0.171, "yy": -34.3, "zx": 1.84, "zz": -26.3, "mean": -2.18}}, "HSE06": {"equal_mean_free_paths": {"xx": 25.1, "xz": -0.854, "yy": -103.0, "zx": -6.61, "zz": -106.0, "mean": -61.4}, "equal_relaxation_times": {"xx": 101.0, "xz": -0.581, "yy": -39.0, "zx": -7.66, "zz": -41.6, "mean": 6.86}}, "r²SCAN with spin–orbit coupling": {"equal_mean_free_paths": {"xx": 2.68, "xz": -1.2, "yy": -29.4, "zx": -5.96, "zz": -28.4, "mean": -18.4}, "equal_relaxation_times": {"xx": 25.1, "xz": -0.323, "yy": -13.7, "zx": -2.36, "zz": -11.1, "mean": 0.082}}}, "its_mean_for_equal_paths": {"sign": "All 5 methods with a value have it negative, though they share that assumption.", "range_across_methods_1e-10_m3_C": 57.6, "as_percent_of_their_mean_size": 180.0, "equal_times_give_the_opposite_sign_in": ["PBEsol", "HSE06", "r²SCAN with spin–orbit coupling"]}, "from_that_mean": {"r²SCAN": {"sign": "as of electrons", "Hall_density_1e22_per_cm3": 0.174, "Hall_density_per_atom": 0.0532, "Hall_mobility_for_each_nm_of_path_cm2_V_s": 6.1}, "LAK": {"sign": "as of electrons", "Hall_density_1e22_per_cm3": 0.166, "Hall_density_per_atom": 0.0509, "Hall_mobility_for_each_nm_of_path_cm2_V_s": 6.31}}, "by_band_in_r²SCAN_for_equal_paths": {"about": "The bands near the Fermi level, upwards in energy, but for those with next to no part. Two that a screw axis sticks together on a face of the zone count as one.", "bands": [{"percent_of_the_conductivity": 0.0, "part_of_the_mean_Hall_coefficient_1e-10_m3_C": 0.105}, {"percent_of_the_conductivity": 17.4, "part_of_the_mean_Hall_coefficient_1e-10_m3_C": 9.23}, {"percent_of_the_conductivity": 29.5, "part_of_the_mean_Hall_coefficient_1e-10_m3_C": 5.37}, {"percent_of_the_conductivity": 46.4, "part_of_the_mean_Hall_coefficient_1e-10_m3_C": -41.7}, {"percent_of_the_conductivity": 6.7, "part_of_the_mean_Hall_coefficient_1e-10_m3_C": -9.02}]}, "magnetoresistance": {"about": "The rise of the resistivity in a field, in % and to no finer than 0.001, for equal paths. It depends only on the field times the path. A mean is over fields and currents along x, y and z. These values have no lab check.", "transverse_mean": {"r²SCAN": {"100 T nm": 3.8, "1000 T nm": 94.0}, "PBEsol": {"100 T nm": 5.0, "1000 T nm": 110.0}, "LAK": {"100 T nm": 3.9, "1000 T nm": 95.0}, "HSE06": {"100 T nm": 4.8, "1000 T nm": 120.0}, "r²SCAN with spin–orbit coupling": {"100 T nm": 3.6, "1000 T nm": 98.0}}, "longitudinal_mean": {"r²SCAN": {"100 T nm": 1.8, "1000 T nm": 21.0}, "PBEsol": {"100 T nm": 1.6, "1000 T nm": 20.0}, "LAK": {"100 T nm": 1.9, "1000 T nm": 22.0}, "HSE06": {"100 T nm": 2.2, "1000 T nm": 23.0}, "r²SCAN with spin–orbit coupling": {"100 T nm": 1.2, "1000 T nm": 19.0}}, "in_r²SCAN_at_100_T_nm": {"field along x": {"current along x": 3.1, "current along y": 8.8, "current along z": 4.8}, "field along y": {"current along x": 3.0, "current along y": 1.5, "current along z": 1.6}, "field along z": {"current along x": 2.3, "current along y": 2.6, "current along z": 0.77}}}, "Fermi_surface": {"r²SCAN": {"rho_lambda_1e-16_ohm_m2": {"xx": 255.0, "xz": 1.32, "yy": 45.0, "zx": 1.32, "zz": 40.4, "mean": 58.9}, "mean_speed_1e5_m_s": 4.31, "ballistic_conductance_1e15_S_m2": {"(001)": 0.16, "(100)": 0.0516, "(010)": 0.148, "(110)": 0.132, "(101)": 0.118, "(011)": 0.153, "(111)": 0.139}}, "PBEsol": {"rho_lambda_1e-16_ohm_m2": {"xx": 81.9, "xz": 0.676, "yy": 30.8, "zx": 0.676, "zz": 28.6, "mean": 37.7}, "mean_speed_1e5_m_s": 4.22, "ballistic_conductance_1e15_S_m2": {"(001)": 0.23, "(100)": 0.113, "(010)": 0.22, "(110)": 0.206, "(101)": 0.187, "(011)": 0.225, "(111)": 0.214}}, "LAK": {"rho_lambda_1e-16_ohm_m2": {"xx": 262.0, "xz": 1.57, "yy": 45.2, "zx": 1.57, "zz": 40.9, "mean": 59.5}, "mean_speed_1e5_m_s": 4.46, "ballistic_conductance_1e15_S_m2": {"(001)": 0.157, "(100)": 0.0503, "(010)": 0.147, "(110)": 0.131, "(101)": 0.116, "(011)": 0.152, "(111)": 0.138}}, "HSE06": {"rho_lambda_1e-16_ohm_m2": {"xx": 363.0, "xz": 0.495, "yy": 56.6, "zx": 0.495, "zz": 56.8, "mean": 78.9}, "mean_speed_1e5_m_s": 5.0, "ballistic_conductance_1e15_S_m2": {"(001)": 0.115, "(100)": 0.0364, "(010)": 0.115, "(110)": 0.102, "(101)": 0.0855, "(011)": 0.117, "(111)": 0.106}}, "r²SCAN with spin–orbit coupling": {"rho_lambda_1e-16_ohm_m2": {"xx": 158.0, "xz": 1.26, "yy": 41.1, "zx": 1.26, "zz": 38.3, "mean": 52.8}, "mean_speed_1e5_m_s": 3.75, "ballistic_conductance_1e15_S_m2": {"(001)": 0.171, "(100)": 0.0774, "(010)": 0.164, "(110)": 0.147, "(101)": 0.129, "(011)": 0.168, "(111)": 0.154}}}, "at_0_K": {"Hall_coefficient_1e-10_m3_C": {"r²SCAN": {"equal_mean_free_paths": {"xx": 2.02, "xz": 1.34, "yy": -61.5, "zx": 6.41, "zz": -49.6, "mean": -36.4}, "equal_relaxation_times": {"xx": 52.5, "xz": 0.695, "yy": -37.3, "zx": 8.42, "zz": -23.0, "mean": -2.58}}, "LAK": {"equal_mean_free_paths": {"xx": 2.22, "xz": 1.21, "yy": -61.4, "zx": 5.25, "zz": -52.0, "mean": -37.1}, "equal_relaxation_times": {"xx": 54.6, "xz": 0.756, "yy": -36.0, "zx": 9.07, "zz": -23.8, "mean": -1.7}}, "HSE06": {"equal_mean_free_paths": {"xx": 26.7, "xz": 0.121, "yy": -106.0, "zx": 0.949, "zz": -96.8, "mean": -58.6}, "equal_relaxation_times": {"xx": 107.0, "xz": -0.395, "yy": -41.6, "zx": -1.9, "zz": -40.3, "mean": 8.23}}, "r²SCAN with spin–orbit coupling": {"equal_mean_free_paths": {"xx": 2.67, "xz": -1.37, "yy": -29.6, "zx": -6.96, "zz": -32.2, "mean": -19.7}, "equal_relaxation_times": {"xx": 24.8, "xz": -0.334, "yy": -14.7, "zx": -2.3, "zz": -13.1, "mean": -0.987}}}, "largest_change_of_a_component_with_finer_meshes_and_sheets_in_r²SCAN": {"equal_mean_free_paths": {"1e-10_m3_C": 0.21, "percent_of_the_largest_component": 0.3}, "equal_relaxation_times": {"1e-10_m3_C": 0.073, "percent_of_the_largest_component": 0.1}}}, "copper_calculated_likewise": {"Hall_coefficient_at_295_K_1e-10_m3_C": {"with_the_phonons'_scattering": {"r²SCAN": -0.399, "PBEsol": -0.389, "RPBE": -0.477}, "equal_mean_free_paths": {"r²SCAN": -0.357, "PBEsol": -0.358, "LAK": -0.35, "HSE06": -0.375}, "equal_relaxation_times": {"r²SCAN": -0.452, "PBEsol": -0.453, "LAK": -0.444, "HSE06": -0.472}}, "transverse_magnetoresistance_at_100_T_nm_percent": {"r²SCAN": 0.027, "PBEsol": 0.027, "LAK": 0.027, "HSE06": 0.028}}, "structure_in_r²SCAN": {"conventional_cell": {"lengths_A": [6.9186, 3.9122, 6.7893], "angles_deg": [90.0, 90.01, 90.0]}, "primitive_vectors_A": [[6.9186, 0.0, 0.0], [0.0, 3.9122, 0.0], [-0.0017, 0.0, 6.7893]], "fractional_sites": [["Zr", 0.0, 0.0, 0.0], ["Ti", 0.0, 0.5, 0.5], ["Te", 0.2457, 0.0, 0.3439], ["Te", 0.7543, 0.0, 0.6561], ["Te", 0.7456, 0.5, 0.1771], ["Te", 0.2544, 0.5, 0.8229]]}, "notes_on_the_results": {"doubts": ["In r²SCAN its ρλ differs 6.3-fold between directions, so a polycrystal's Hall coefficient can lie far from this mean."]}, "run_times": ["r²SCAN relaxation of the crystal, with a search for lower electronic states, in our DFT code (6 atoms): 254 s on 32 vCPUs (Intel Xeon).", "r²SCAN Fermi sheets at 295 K, with their orbits in a magnetic field, in our DFT code (6 atoms): 259 s on 16 vCPUs (Intel Xeon).", "r²SCAN Fermi sheets at 0 K, with their orbits in a magnetic field, in our DFT code, 2 runs (6 atoms): 65 to 152 s each on 16 vCPUs (Intel Xeon).", "PBEsol Fermi sheets at 295 K, with their orbits in a magnetic field, in our DFT code, in which at least one calculation stopped for want of memory: 68 s on 16 vCPUs (AMD EPYC).", "PBEsol Fermi sheets at 295 K, with their orbits in a magnetic field, in our DFT code (6 atoms): 58 s on 16 vCPUs (Intel Xeon).", "LAK Fermi sheets at 295 K, with their orbits in a magnetic field, in our DFT code (6 atoms): 152 s on 16 vCPUs (Intel Xeon).", "LAK Fermi sheets at 0 K, with their orbits in a magnetic field, in our DFT code (6 atoms): 38 s on 16 vCPUs (AMD EPYC).", "HSE06 Fermi sheets at 295 K, with their orbits in a magnetic field, in our DFT code (6 atoms): 185 s on 16 vCPUs (AMD EPYC).", "HSE06 Fermi sheets at 0 K, with their orbits in a magnetic field, in our DFT code (6 atoms): 164 s on 16 vCPUs (Intel Xeon).", "r²SCAN with spin–orbit coupling Fermi sheets at 295 K, with their orbits in a magnetic field, in our DFT code (6 atoms): 139 s on 16 vCPUs (Intel Xeon).", "r²SCAN with spin–orbit coupling Fermi sheets at 0 K, with their orbits in a magnetic field, in our DFT code (6 atoms): 182 s on 16 vCPUs (Intel Xeon).", "PBEsol Fermi sheets at 295 K, for the sum over their triangles, in our DFT code, 2 runs (6 atoms): 59 to 414 s each on 16 vCPUs (AMD EPYC, Intel Xeon)."]}